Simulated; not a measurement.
{"formula": "PbTe", "space_group": "Pm-3m", "property": "phonon-limited electrical resistivity", "method": {"name": "An attempt at harmonic phonons and their coupling to the electrons by linear response in PBEsol, with spin–orbit coupling", "program": "dft", "known_error": "In our tests on 16 heavy metals it gave 0.6 to 1.3 times the measured resistivities, and typically 0.85 times."}, "notes": ["The second relaxation and the linear response have no dispersion forces.", "The second relaxation has no spin–orbit coupling.", "It's in PBEsol since we don't run r²SCAN's linear response with spin–orbit coupling."], "caution": "The crystal's structure or ground state is in some doubt; see the notes after the results.", "structure": {"cell": {"a": 3.96}, "sites": [["Pb", "1a", 0, 0, 0], ["Te", "1b", 0.5, 0.5, 0.5]], "relaxed_in": "r²SCAN+rVV10", "starting_structure": "a calculated one from the Materials Project"}, "values": {"resistivity_300K_microohm_cm": null}, "ground_state": {"method": "r²SCAN+rVV10", "program": "dft", "energy_above_hull_meV_per_atom": 253, "magnetic_order": "none"}, "notes_on_the_results": {"notes": ["No value is given. In PBEsol it has an imaginary harmonic phonon, of 8.0i meV at q = (0.5, 0.5, 0) in the reciprocal axes of the cell that is given. The crystal may distort, or be held by its atoms' own motion, or the functional may be wrong. In that phonon, Te has 100% of the atoms' mean square displacement. Of the mean square motion between Te and its nearest neighbours (Pb), 33% is along the bonds and the rest across them. For the linear response, the crystal was first relaxed again in PBEsol, where its volume is 3.7% smaller.", "The remaining notes are on the crystal's structure and ground state.", "The crystal lies 253 meV per atom above another structure of this formula, a measured one (COD 9011358) in space group Fm-3m.", "Spin–orbit coupling takes the ground state's density of states at the Fermi level from 0.58 to 0.78 per eV per atom. So large a change may come from a sharp peak, and is then unreliable."]}, "run_times": {"this_property": ["PBEsol single point (2 atoms, 128 k-points): 3 s on 4 vCPUs (AMD EPYC).", "PBEsol relaxation, 2 runs (2 atoms): 10 s (1,458 k-points, 5 steps) and 10 s (3,456 k-points, 4 steps) on 4 vCPUs (AMD EPYC).", "PBEsol+SOC DFPT electron–phonon coupling with its ground state, Boltzmann resistivity and Eliashberg equations, stopped early after an imaginary phonon (2 atoms, 864 k-points, 32-point q-mesh): 28 s on 60 vCPUs (Intel Xeon).", "Together these used 30 vCPU-minutes."]}}